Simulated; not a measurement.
{"formula": "Ag2CdSnSe3S", "space_group": "Cm", "property": "surface energy and band edges", "of": {"face": "(0 0 1)", "terminations": ["half a plane of Ag, with 2 Se at 1.62 Å beneath it as cut", "half a plane of Ag, with Se at 1.39 Å beneath it as cut"]}, "method": {"name": "r²SCAN+rVV10 on a slab", "program": "dft"}, "notes": ["The cut leaves half of one plane on each side, and a face that ends in a whole plane can have very different values.", "The cut breaks 8.6 Ag–Se (2.63 to 2.65 Å) and 2.9 Ag–S (2.49 Å) bonds per nm², for the two new faces together.", "The slab's two sides differ, so its energy and stress are their means, and any pair of numbers is in the order of the terminations.", "The slab is bare and stoichiometric. A learned potential (PET-OMat) chose its cut.", "The values leave out spin–orbit coupling.", "The remaining notes are on the crystal's structure and ground state.", "r²SCAN+rVV10 puts Cu's and Ag's filled d levels too high, so such a compound's gap is typically 0.6 to 1.1 eV too narrow, and can close."], "caution": "Some of these results are doubtful; see the notes after them.", "values": {"mean_surface_energy_J_per_m2": null, "ionisation_energy_eV": null, "electron_affinity_eV": null}, "structure": {"cell": {"a": 8.29, "b": 8.4, "c": 7.368, "beta": 123.9}, "sites": [["Ag", "4b", 0, 0.2329, 0], ["Cd", "2a", 0.4971, 0, 0.4806], ["Sn", "2a", 1.0028, 0, 0.4867], ["Se", "2a", 0.6324, 0, 0.2278], ["Se", "4b", 0.1202, 0.2434, 0.7351], ["S", "2a", 0.1245, 0, 0.253]], "relaxed_in": "r²SCAN+rVV10", "starting_structure": "a calculated one from the Open Quantum Materials Database", "slab": {"atoms": 32, "thickness_A": 24.5, "surface_cell": {"a": 5.9, "b": 5.9, "gamma": 90.8}}}, "ground_state": {"method": "r²SCAN+rVV10", "program": "dft", "energy_above_hull_meV_per_atom": 18, "magnetic_order": "none"}, "notes_on_the_results": {"notes": ["As cut, the slab seems to have an electric field inside, from a polar cut or from charge that passes between its sides, and it wasn't relaxed. Another termination of this face needn't have one. Such a field tilts a slab's levels, and makes its energy depend on its thickness. So its figures are unreliable, and none is given as a value."], "on_the_method": {"known_error": "None applies, since it gives no value."}}, "run_times": {"this_property": ["The learned potential PET-OMat, first guess at the structure, which DFT may not use (8 atoms): 7 s on 4 vCPUs (AMD EPYC).", "The learned potential PET-OMat, screening and relaxations of candidate slabs, 4 runs (at most 128 atoms): from 49 s (1 face) to 2.3 min (13 faces) on 16 vCPUs, summing to 5.5 min.", "r²SCAN+rVV10 single point, 18 runs: from 17 s (32 atoms, 6 k-points, cell with vacuum) to 8.5 min (96 atoms, 25 k-points, cell with vacuum) on 16 vCPUs (AMD EPYC), summing to 39 min.", "r²SCAN+rVV10 single point, 4 runs (8 atoms): from 33 s (144 k-points) to 72 s (165 k-points) on 4 vCPUs, summing to 3.0 min.", "r²SCAN+rVV10 relaxation in a fixed cell, 5 runs (cell with vacuum): from 38 s (32 atoms, 8 k-points, 6 steps) to 2.0 min (48 atoms, 8 k-points, 6 steps) on 16 vCPUs (AMD EPYC), summing to 6.0 min.", "r²SCAN+rVV10 single point with band energies, 2 runs (48 atoms, 15 k-points, bands at 22 k-points, cell with vacuum): 2.5 to 2.6 min each on 16 vCPUs (AMD EPYC).", "r²SCAN+rVV10 single point with band energies, 2 runs (8 atoms, bands at 1 k-point): 29 s (75 k-points) and 38 s (100 k-points) on 4 vCPUs (Intel Xeon).", "HSE06 single point with band energies, 2 runs (8 atoms, 75 k-points): 35 s (bands at 5 k-points) and 36 s (bands at 1 k-point) on 16 vCPUs.", "HSE06 single point, 3 runs: from 51 s (8 atoms, 75 k-points) to 26 min (32 atoms, 6 k-points, cell with vacuum) on 16 vCPUs (AMD EPYC), summing to 45 min.", "Together these used 28 vCPU-hours.", "These runs were for 6 cuts of its faces together."]}}